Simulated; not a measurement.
{"formula": "Sc7Pd2Te2", "space_group": "Imm2", "property": "relaxed structure and formation energy", "method": {"name": "r²SCAN", "program": "dft", "known_error": "On alloys and other crystals with few anions or none in our tests, it missed measured formation enthalpies by 0.05 eV per atom and volumes by 1.5% on average. Its competing phases and elements may have used any of our builds. Put on one zero, their energies agreed within 0.13 meV per atom in nine of ten, but about one magnetic run in fifty ended in another state."}, "notes": ["A learned potential took the relaxation's first steps, and DFT finished it. No distortion of lower symmetry was looked for, except any that an order of spins or orbitals brings, so the crystal may be unstable against one.", "The values with spin–orbit coupling rest on a further run, with no atom moved and the spins started along c. All the others leave it out.", "The hull is built from a list of measured and predicted phases of these elements, in the same method. Most of those were relaxed by a learned potential and then loosely by DFT, which in a few left the potential's cell as it was.", "In our tests the cohesive energies of 22 transition metals missed by 0.4 eV per atom on average, and a compound carries its elements' errors in proportion.", "The states at the Fermi level are averaged over about 0.1 eV.", "A label such as Sc1 counts that element's sites, in the structure's order.", "The formation energy is relative to hcp Sc (ferromagnetic in r²SCAN, unlike the real metal; the moments lower that metal by about 40 meV per Sc atom), fcc Pd (ferromagnetic in r²SCAN, unlike the real metal; the moments lower that metal by about 10 meV per Pd atom) and trigonal Te.", "Our list of phases has no other structure of this formula, so none was compared."], "caution": "Some of these results are doubtful; see the notes after them.", "values": {"formation_energy_eV_per_atom": -0.847, "energy_above_hull_meV_per_atom": 10, "cohesive_energy_eV_per_atom": 4.57, "band_gap_eV": 0.0, "states_at_fermi_level_per_eV_per_atom": 0.83, "unenhanced_sommerfeld_coefficient_mJ_per_K2_per_mol_of_atoms": 1.96, "density_g_per_cm3": 5.25, "volume_Å3_per_atom": 22.52, "magnetic_order": "ferromagnetic", "kind_of_order_is_decided_in_this_method": false, "net_moment_μB_per_formula_unit": 0.69, "formation_energy_with_spin_orbit_eV_per_atom": -0.843, "band_gap_with_spin_orbit_eV": 0.0, "dimensions_of_bonding": 3, "is_polar": true, "nearest_neighbours_Å": {"Sc–Pd": 2.67, "Sc–Te": 2.94}, "neighbours": {"Sc1": "3 Te (2 at 3.02 and 1 at 3.06 Å), 10 Sc (4 at 3.46, 4 at 3.52 and 2 at 3.77 Å) and 2 Pd at 3.49 Å", "Sc2": "2 Pd at 2.72 Å, 3 Te (1 at 2.94 and 2 at 2.99 Å) and 4 Sc (2 at 3.30, 1 at 3.33 and 1 at 3.56 Å)", "Sc3": "3 Pd (2 at 2.67 and 1 at 3.03 Å), 1 Te at 2.94 Å and 8 Sc at 3.30 to 3.46 Å", "Sc4": "3 Pd (2 at 2.78 and 1 at 3.47 Å), 2 Te at 2.96 Å and 6 Sc at 3.30 to 3.56 Å", "Pd": "9 Sc (7 at 2.67 to 3.03 and 2 at 3.47 to 3.49 Å)", "Te1": "7 Sc (2 at 2.94, 4 at 2.96 and 1 at 3.06 Å)", "Te2": "8 Sc (2 at 2.94, 4 at 2.99 and 2 at 3.02 Å)"}, "shortest_distances_of_other_pairs_Å": {"Pd–Pd": 3.77}, "lowest_mixture_of_other_formulas": [{"formula": "Sc2Pd", "space_group": "Fd-3m", "share_of_atoms": 0.545, "formation_energy_eV_per_atom": -0.662, "structure_is_from": "the Materials Project"}, {"formula": "Sc2Te", "space_group": "Pnma", "share_of_atoms": 0.273, "formation_energy_eV_per_atom": -0.924, "structure_is_from": "the Materials Project"}, {"formula": "ScTe", "space_group": "P6_3/mmc", "share_of_atoms": 0.182, "formation_energy_eV_per_atom": -1.342, "structure_is_from": "the Materials Project"}], "energy_above_that_mixture_meV_per_atom": 10}, "structure": {"cell": {"a": 3.77, "b": 14.527, "c": 9.049}, "sites": [["Sc", "2a", 0, 0, 0], ["Sc", "4d", 0, 0.1293, 0.4123], ["Sc", "4d", 0, 0.3161, 0.6253], ["Sc", "4d", 0, 0.3566, 0.2659], ["Pd", "4d", 0, 0.2366, 0.9347], ["Te", "2a", 0, 0, 0.6622], ["Te", "2b", 0, 0.5, 0.7608]], "relaxed_in": "r²SCAN", "before_relaxation": {"source": "a calculated one, made by putting other elements into a structure from the Materials Project or the Crystallography Open Database and relaxing it with the learned potential PET-OMat", "space_group": "Imm2", "cell": {"a": 3.778, "b": 14.612, "c": 9.025}, "sites": [["Sc", "2a", 0, 0, 0], ["Sc", "4d", 0, 0.1295, 0.4166], ["Sc", "4d", 0, 0.3168, 0.6287], ["Sc", "4d", 0, 0.3558, 0.2626], ["Pd", "4d", 0, 0.2349, 0.9356], ["Te", "2a", 0, 0, 0.6638], ["Te", "2b", 0, 0.5, 0.7644]]}}, "notes_on_the_results": {"notes": ["Through its 1 to 3 Te, each Sc shares a face with 0 to 1 Sc, edges with 0 to 2 Sc, and corners with 7 to 16 Sc (Sc–Te–Sc 68 to 143°). That count leaves out Pd.", "The relaxed crystal is itself among the listed phases, one built by analogy.", "The magnetic order is undecided, since the lowest states are too close to rank with confidence. DFT often gives a metal weak moments that the real one lacks, so this one's may not be real.", "Its states at the Fermi level have no value with spin–orbit coupling, since the ground state and the further runs with it and without it don't all have the same net moment, which may or may not be the coupling's doing."]}, "run_times": {"relaxation_and_ground_state": ["The learned potential PET-MAD, first guess at the structure, which DFT may not use (11 atoms): 19 s on 4 vCPUs (AMD EPYC).", "r²SCAN single point, 2 runs (11 atoms): 19 s (216 k-points, light settings) and 29 s (40 k-points, spin-polarised) on 4 vCPUs (AMD EPYC).", "r²SCAN single point, 12 runs (11 atoms): from 15 s to 78 s (both of those: 216 k-points, spin-polarised, light settings) on 16 vCPUs (AMD EPYC), summing to 6.7 min.", "r²SCAN relaxation (11 atoms, 192 k-points, 5 steps): 23 s on 16 vCPUs (AMD EPYC).", "r²SCAN single point with band energies (11 atoms, 432 k-points, bands at 160 k-points, spin-polarised): 92 s on 16 vCPUs (AMD EPYC).", "r²SCAN single point with density of states, 2 runs (11 atoms, 96 k-points, 768-point k-mesh for the density of states, spin-polarised): 48 to 56 s each on 16 vCPUs (AMD EPYC).", "r²SCAN+SOC single point with density of states (11 atoms, 96 k-points, 768-point k-mesh for the density of states): 2.5 min on 16 vCPUs (AMD EPYC).", "Together these used 3.5 vCPU-hours."]}}